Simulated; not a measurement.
{"formula": "TiO2", "space_group": "I4_1/amd", "property": "point defect", "of": {"defect": "Li on Ti's site"}, "method": {"name": "HSE06 supercell at one k-point, with the atoms relaxed from where r²SCAN left them after a search in PBEsol, and corrected for its size, with r²SCAN's changes of energy in a larger supercell of 144 atoms", "program": "VASP 6.6.1, with our DFT code for the band gap and the permittivities, and pydefect 0.10.1 for the correction", "known_error": "This sort of defect wasn't checked systematically, but donors' levels deeper than 0.1 eV were 0.3 eV from measured ones on average, and anion vacancies' 0.5 eV; those tests had no larger supercell and no relaxation in the hybrid. This method failed a later check on impurities of many sorts, though it would have passed without the cases in Ge. It missed 11 of 52 measured levels, and we allowed at most a fifth. With each missed one put at a band edge, it was off by 17% of the gap on average, and a guess of mid-gap by 24%. That leaves out 54 more, which it hadn't settled or hadn't been run for. Of the 33 in hosts other than Ge it missed 2, and was off by 9%, against that guess's 24%."}, "notes": ["Charges from +3 to −3 were calculated, in a supercell of 72 atoms whose images lie 9.6 Å apart. There, at one mean-value k-point, away from Γ, VASP relaxed 28 defect structures with PBEsol, and then, with r²SCAN, the best at each charge that the defect held. A relaxation stops, often at its first step in the second functional, once it is predicted to gain under 4 meV more in the first or 8 meV in the second, and that gain is counted. One that runs out of steps may have up to 50 meV left. The size correction (after Kumagai and Oba) uses a static permittivity of 27 to 57 by axis.", "Only the nearest neighbours are listed, so longer bonds may be left out.", "In such a compound of Ti, HSE06's gap may be too wide as well as too narrow, and the levels' depths err with it.", "The remaining notes are on the crystal's structure and ground state.", "The gap in r²SCAN is typically 20 to 30% too narrow, by our tests."], "caution": "Some of these results are doubtful; see the notes after them.", "structure": {"origin_choice": 2, "cell": {"a": 3.778, "c": 9.583}, "sites": [["Ti", "4a", 0, 0.75, 0.125], ["O", "8e", 0, 0.25, 0.0823]], "relaxed_in": "r²SCAN", "starting_structure": "a measured one from the Crystallography Open Database"}, "values": {"host_band_gap_eV": 3.68, "stable_charges": null, "transition_levels": [{"charges": "+2/0", "above_valence_band_eV": null, "below_conduction_band_eV": null}, {"charges": "0/-3", "above_valence_band_eV": null, "below_conduction_band_eV": null}]}, "ground_state": {"method": "r²SCAN", "program": "our DFT code", "energy_above_hull_meV_per_atom": 0, "magnetic_order": "none"}, "notes_on_the_results": {"notes": ["VASP then relaxed the perfect cell and six of the defect's structures in HSE06, on the same lattice. The perfect cell's atoms moved by up to 0.01 Å, which gained 0.04 eV, and the defect's structures were given the same moves beforehand. The valence-band top is the perfect cell's highest level, moved by r²SCAN's step from its k-point to the true top. The gap of 3.68 eV is HSE06's by our DFT code on r²SCAN's structure, plus the 0.04 eV by which relaxing widened it at the cell's k-point.", "The study in r²SCAN has these doubts. The closed shell at a charge of −1 came out unstable beside a stable open one, from whose structure it wasn't started. So a lower form or spin of it may have been missed, and its energy and levels aren't settled. The hybrid started only from its structures, so a level beside a charge of −1 isn't settled here either.", "At a charge of +1 it was run only without spin, between two states that have spin. So a lower state there may have been missed, and the level that skips it isn't settled.", "With r²SCAN, VASP also relaxed the states that are stable or nearly so in a larger supercell, of 144 atoms whose images lie 12.2 Å apart, and corrected them likewise. That changed their energies by −0.05 eV at +2, −0.10 eV at +1, +0.04 eV at 0, −0.02 eV at −1 and +0.13 eV at −3. HSE06 wasn't run in that cell, and its energies at those charges are given the same changes.", "As the Fermi level rises through the gap, the defect's charge seems to go from +2 to 0, then −3. (+2/0) isn't settled, and came out 0.88 eV above the valence-band top and 2.80 eV below the conduction-band bottom. It takes more than one electron at once (negative U), and there the charge +1 lies 0.13 eV higher. (0/−3) isn't settled, and came out 1.54 eV above the valence-band top and 2.14 eV below the conduction-band bottom. It takes more than one electron at once (negative U), and there the charge −1 lies 0.38 eV higher and −2 lies 0.41 eV higher.", "Counting from the valence-band top, the study from r²SCAN's energies, in HSE06's gap of 3.64 eV on r²SCAN's structure, has (+2/0) at 0.82 eV; (0/−3) at 1.32 eV. Not all of that study's levels are settled.", "At a charge of −3, it has 6 O at 2.01 to 2.20 Å, where Ti had 6 O at 1.93 to 1.98 Å. At a charge of 0, with one unpaired electron and 93% of the atoms' spin on two O, it has 5 O at 1.85 to 1.99 Å, where Ti had 6 O at 1.93 to 1.98 Å (of which 1 O is now 2.65 Å away), and lies 0.5 Å off the site, and one O atom has moved 1.3 Å off its site, and two O have formed a bond of 1.31 Å. At a charge of +2, with one unpaired electron and 74% of the atoms' spin on two O, it has 5 O at 1.83 to 2.16 Å, where Ti had 6 O at 1.93 to 1.98 Å (of which 1 O is now 2.56 Å away), and lies 0.3 Å off the site, and one O atom has moved 1.3 Å off its site, and two O have formed a bond of 1.28 Å.", "The defect's own relaxation in HSE06 gained 0.13 eV at +2, 0.13 eV at +1, 0.05 eV at 0, 0.03 eV at −1, 0.06 eV at −2 and 0.02 eV at −3.", "The following capture's numbers are only for information, and aren't settled, since one of its two states isn't counted as stable. At a charge of −1 the defect can capture a hole from the valence-band top, which frees 1.92 eV. The atoms then move, by 2.1 amu^½ Å in mass-weighted distance, and give 1.46 eV to phonons, so the emission peaks at 0.45 eV. Of that relaxation, 0.29 eV is the correction for the cell's size, mostly for the ions' polarisation beyond it. The motion and its forces are only those within the cell. By the forces that set off that motion, the phonons' mean energy is 78 meV, and so the Huang–Rhys factor is 19. That makes the band 0.79 eV wide at half its height in the cold, and 0.83 eV at 300 K. The two states' parabolas cross 0.04 eV up, which is the classical barrier to capture without light. Any error in HSE06's gap passes into these energies. This capture is at the level (0/−1), 1.92 eV above the valence-band top and 1.76 eV below the conduction-band bottom. That isn't among the levels above, since the state at a charge of −1 misses being stable by 0.38 eV where it comes nearest. In that state, it has 5 O at 1.87 to 1.98 Å, where Ti had 6 O at 1.93 to 1.98 Å (of which 1 O is now 2.57 Å away), and lies 0.4 Å off the site, and one O atom has moved 1.1 Å off its site, and two O have formed a bond of 1.45 Å.", "This defect has settled charges or levels only in r²SCAN, so no other functional confirms them."]}, "run_times": {"this_property": ["Our DFT code, r²SCAN single point (6 atoms, 147 k-points): 3 s on 4 vCPUs (AMD EPYC).", "Our DFT code, HSE06 single point with band energies (6 atoms, 147 k-points, bands at 5 k-points): 23 s on 16 vCPUs (AMD EPYC).", "Our DFT code, r²SCAN single point with band energies (6 atoms, 243 k-points, bands at 4 k-points): 7 s on 4 vCPUs (AMD EPYC).", "Our DFT code, r²SCAN DFPT Γ-point phonons, permittivity and Born charges with their ground state (6 atoms, 200 k-points, further k-points of its own for the field's response): 23 s on 4 vCPUs (Intel Xeon).", "pydefect, finite-size charge corrections, 45 runs: 2 to 3 s each on 4 vCPUs, summing to 1.8 min.", "Its runs, timed or not, include those on the perfect crystal, and the semilocal search for the defect's structures."]}}